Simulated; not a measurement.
{"formula": "Mn4GaGeC2", "space_group": "P-6m2", "property": "pair of antisites", "of": {"defect": "Ga and Ge on each other's sites", "charge": 0}, "method": {"name": "r²SCAN supercell, relaxed in a fixed cell", "program": "dft", "known_error": "It wasn't checked against measurement; in our tests larger cells changed it by up to 0.52 eV, and may change it by more where the two atoms aren't neighbours or leave their sites."}, "notes": ["Two nearby atoms of unlike elements, from among Ga, Ge and Mn, were exchanged in a ferrimagnetic supercell of 96 atoms that repeats every 10.2 Å, and all atoms were relaxed in the fixed cell.", "An element's sites are numbered in the order in which the structure lists them.", "The remaining notes are on the crystal's structure and ground state.", "r²SCAN can give a metal moments that are too large, or that the real one lacks, and can choose the wrong order."], "caution": "Some of these results are doubtful; see the notes after them.", "structure": {"cell": {"a": 2.948, "c": 12.013}, "sites": [["Mn", "2g", 0, 0, 0.342], ["Mn", "2h", "1/3", "2/3", 0.1704], ["Ga", "1a", 0, 0, 0], ["Ge", "1d", "1/3", "2/3", 0.5], ["C", "2i", "2/3", "1/3", 0.2526]], "relaxed_in": "r²SCAN", "starting_structure": "a calculated one from the Open Quantum Materials Database"}, "values": {"energy_to_exchange_two_nearby_atoms_eV": -0.09}, "ground_state": {"method": "r²SCAN", "program": "dft", "energy_above_hull_meV_per_atom": 54, "magnetic_order": "ferrimagnetic", "kind_of_order_is_decided_in_this_method": false}, "notes_on_the_results": {"notes": ["The cheapest pair is Ga–Ge (6.20 Å), whose exchange takes −0.09 eV. Since that is below zero, the crystal is lower with some atoms exchanged than in this order.", "The mean distance to the atoms that were nearest to each site goes from 2.81 to 2.82 Å with Ge on Ga's site (6 Mn and 6 Ga, which end at 2.61 to 3.01 Å) and from 2.55 to 2.58 Å with Ga on Ge's site (6 Mn).", "It changes the crystal's net moment by −0.19 μB.", "A learned potential (PET-OMat) gave DFT its first guesses, and found no other low minimum by pushing the atoms around this pair, leaving aside any in which it goes back. Also relaxed: another Ga–Ge (6.20 Å), at the same energy; Ga–Ge (6.87 Å), 0.01 eV higher; another Ga–Ge (6.87 Å), 0.01 eV higher. Further pairs were relaxed only with that potential, which puts Ga–Mn2 (2.67 Å), Ga–Mn2 (2.65 Å), Ge–Mn1 (2.52 Å) and 5 more higher, though it can misrank them.", "The remaining notes are on the crystal's structure and ground state.", "The magnetic order is undecided, since the lowest states are too close to rank with confidence.", "In its magnetic order, a distortion shifts atoms by up to 0.03 Å, which is averaged out in the structure that is given."]}, "run_times": {"this_property": ["The learned potential PET-OMat, relaxations of a supercell with an antisite pair (96 atoms, 12 defect positions): 39 s on 16 vCPUs (Intel Xeon).", "r²SCAN relaxation in a fixed cell, 3 runs (96 atoms, 3×3×3 k-mesh, spin-polarised): from 2.7 min to 8.3 min (both of those: 5 steps) on 16 vCPUs, summing to 14 min.", "r²SCAN single point, 3 runs (spin-polarised): from 22 s (8 atoms, 1,800 k-points) to 27 min (96 atoms, 150 k-points) on 16 vCPUs (Intel Xeon), summing to 49 min.", "r²SCAN single point (8 atoms, 324 k-points, spin-polarised): 25 s on 4 vCPUs (Intel Xeon).", "Together these used 17 vCPU-hours.", "Its runs, timed or not, include those on the perfect crystal."]}}